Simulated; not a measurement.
{"property": "capture of carriers at a defect's level", "host": "crystalline InGaZnO₄, with Ga and Zn ordered in rows", "formula": "InGaZnO4", "space_group": "P2/m", "defect": "Hf on a site of In next to a vacancy of O", "symbol": "Hf_In–v_O", "level": "(+2/+1)", "lies_on": "site 1 of In's 2 kinds (6 O at a mean 2.19 Å in the crystal) and site 2 of O's 4 kinds (1 Ga and 3 In at a mean 2.15 Å in the crystal)", "method": "Every value is calculated by DFT, and not measured, in our plane-wave PAW DFT code. Each is under its method's name: the screened hybrid HSE06; DD-r²SCAN, which is r²SCAN with a share of 1/ε∞ = 0.247 of unscreened exact exchange; the middle-range hybrid HISS; or plain r²SCAN, whose gap is too narrow. The cell has 168 sites, on r²SCAN's lattice, with one mean-value k-point and smooth cutoffs centred on 510 eV (HSE06 and HISS) and 540 eV (DD-r²SCAN and r²SCAN). Each charge's start came from a search of many sites, shapes and spins in r²SCAN and HSE06, on an earlier build. HSE06 relaxed those starts. To find two states that a downhill path joins, one charge's structure is then given the other charge and relaxed. Each method relaxed both states at those spins, and followed each along the line through the minima, with closed shells kept unpolarised. Lower electronic states were searched for at both minima's structures, and not at the other points. The points take a looser SCF tolerance than the default, which moved a test's energy by under 0.2 meV. Where the carrier leaves its orbital on the defect, the difference of the two curves is extended as a straight line. Levels have Kumagai and Oba's correction (Phys. Rev. B 89, 195205), and count from that method's own band edges. The ions beyond the cell are added, as a second vibration that a point charge displaces, to the relaxation energies, Huang–Rhys factors, light, barriers and cross-sections. Cross-sections follow Alkauskas, Yan and Van de Walle (Phys. Rev. B 90, 075202), on each method's anharmonic curves. All take HSE06's electron–phonon coupling with the bands within 26 meV of the edge, uncorrected for the cell's charge, and a point charge's Sommerfeld factor at HSE06's harmonic mean mass. That analysis is by our own code. There is no spin–orbit coupling, dispersion term, vibrational entropy or narrowing of the gap by vibrations.", "lab_check": {"result": "This kind missed most of the marks that were set before it was compared with measurements. Only its levels passed. The figures are HSE06's, mostly for Si, Ge and GaN, and no gate oxide or silicon nitride was checked.", "levels": "Passed in HSE06 and DD-r²SCAN, and missed in the other two. 55 of 57 were found, and missed by 0.13 eV on average (10% of the gap), and by up to 0.67. DD-r²SCAN's missed by 0.13, HISS's by 0.18 and r²SCAN's by 0.28. Differences within a host missed by 0.14 eV, which is 90% of their mean size, though those over 0.2 eV had the right sign in 93% of pairs. The only three in oxides (Ga₂O₃ and ZnO) were all about 0.4 eV too shallow (34 to 71% of their depth). HSE06's gaps of GaN and AlN are 8% too narrow, and the other hybrids' 5 to 16% too wide. Oxides' gaps may be further off.", "relaxation_energies": "Missed. 20 were too large by 0.17 eV on average (53% of the measured mean), as an offset and not a factor, and the other hybrids' were larger still. In GaN about 0.07 eV of that comes from how the measured ones are defined. Changes within a host were good to 28%, and those over 0.1 eV had the right sign in 96% of pairs. Ten phonon energies were 37% too low, largely as they leave out the ions beyond the cell.", "light": "Missed. All 16 energies were too low, by 0.45 eV on average (17%; DD-r²SCAN's missed by 12% and HISS's by 11%) and by up to 1.3 in ZnO, though changes over 0.2 eV within a host all had the right sign. Ten widths in GaN were within 11% on average, but their order was unreliable.", "cross_sections": "Missed badly. 30 of 44 got a value. The 16 that release under three times their relaxation energy were off by a median factor of 10, and by up to 10⁵. The other 14 were off by a median factor of about 6,000, and by up to 10¹⁰ or more, nearly all too low, as were all 7 at attractive centres.", "barriers": "Missed. The cross-sections' own had a value for only 11, which missed by 0.02 eV on average, or as much as their size. Of the 16 classical barriers on the curves, 8 were under 0.1 eV, and the rest were 0.12 to 2.3 eV. So a high barrier or a small cross-section here doesn't show that the real capture is slow."}, "known_error": "A random sample, of 69 levels of 25 defects, was repeated in HSE06 in a cell about twice as large, at one k-point. In gaps over 2 eV the levels moved by 0.3% of the gap on average, the relaxation energies by 1.5% of their mean and the barriers by 5% of theirs. In narrower gaps those were 1.3%, 7% and 27%, the last mostly in a few cases. Cross-sections typically moved under twofold, but at worst by over 10⁵ (in Ge). By the later, fuller set of those repeats, about one in nine distances between the minima, and one in seven Huang–Rhys factors, moved by 10% or more. Searching 26 crossings in all coordinates changed their barriers by about 20% of their mean, and lowered 5 by over 0.1 eV. In a small cell, VASP's HSE06 repeated 172 sums of the two relaxation energies to 0.3% of their mean in the wider gaps, and to 0.5% in the narrower. In one more it ended in another electronic state, and was 55% higher. A barrier that rests on an extended curve is rough. Searching 61 defects again, with three times the random moves, found a lower state at 7 of their 183 stable charges (4%).", "definitions": "Q is the mass-weighted distance along the straight line from the higher charge's minimum (x = 0) to the lower's (x = 1). A charge's relaxation energy is its energy at the other's structure above its own minimum. Its phonon energy is from the cell's curvature along Q about that minimum, and its Huang–Rhys factor counts the phonons in its relaxation. A barrier on the curves is the least classical energy at which the two states meet, with the carrier at its band's edge. Tunnelling or a crossing off the line can make a real activation energy far lower, and a repulsive centre's field adds to it. Marcus's is (released − λ)²/4λ, for the mean relaxation energy λ, where the two are within twofold. A capture is inverted if it releases more than the final charge's relaxation energy. Light's energies are vertical ones, between the level and that band's edge. They're given where they lie in the gap and both charges keep the carrier on the defect, and don't show that it glows. A width is at half height, for a Gaussian. It takes one vibration along the line for all those in the cell, and so is narrower than they would give wherever soft and stiff ones both take part. A cross-section is for direct capture by many phonons alone, into one final structure, and is the coefficient over √(3kT/m), with the density-of-states mass. It leaves out capture through excited or hydrogen-like states, other vibrations, Auger capture and light, so a real one can be far larger. The carrier is taken to be in its band, though many oxides trap holes by themselves. A host's atom between the sites, with an empty site beside it, has sometimes just swung aside by about 1 Å, with its bonds whole. A small v is a vacancy.", "notes_with_values_in_HSE06_unless_they_name_another_method": ["Some of these results are doubtful; see the notes after them."], "band_gap_eV": {"HSE06": 3.02, "DD-r²SCAN": 4.08, "HISS": 4.04, "r²SCAN": 1.79}, "level_above_valence_band_eV": {"HSE06": 2.57, "DD-r²SCAN": 3.22, "HISS": 3.24, "r²SCAN": 1.6}, "distance_between_the_minima_u½Å": {"HSE06": 4.37, "DD-r²SCAN": 4.3, "HISS": 4.48, "r²SCAN": 4.19}, "longest_move_of_an_atom_Å": {"HSE06": 0.25, "DD-r²SCAN": 0.25, "HISS": 0.26, "r²SCAN": 0.23}, "part_of_each_relaxation_energy_from_ions_beyond_the_cell_eV": 0.26, "states": [{"charge": 2, "net_spin_μB": 1, "structure_in_HSE06": "One Hf lies 0.57 Å from a 6-fold site of In, with 6 O at 2.03 to 2.22 Å. A 4-fold site of O is empty, 2.71 Å from the Hf.", "relaxation_energy_eV": {"HSE06": 1.09, "DD-r²SCAN": 1.16, "HISS": 1.26, "r²SCAN": 0.94}, "phonon_energy_meV": {"HSE06": 17, "DD-r²SCAN": 19, "HISS": 19, "r²SCAN": 16}, "Huang_Rhys_factor": {"HSE06": 51.0, "DD-r²SCAN": 51.0, "HISS": 55.0, "r²SCAN": 47.0}}, {"charge": 1, "net_spin_μB": 0, "structure_in_HSE06": "One Hf lies 0.56 Å from a 6-fold site of In, with 6 O at 2.04 to 2.24 Å. A 4-fold site of O is empty, 2.68 Å from the Hf.", "relaxation_is_a_rough_one_from_an_extended_curve_in": "HSE06 and r²SCAN", "relaxation_energy_eV": {"HSE06": 0.81, "DD-r²SCAN": 0.87, "HISS": 0.97, "r²SCAN": 0.66}, "phonon_energy_meV": {"HSE06": 19, "DD-r²SCAN": 20, "HISS": 20, "r²SCAN": 17}, "Huang_Rhys_factor": {"HSE06": 33.0, "DD-r²SCAN": 34.0, "HISS": 38.0, "r²SCAN": 27.0}}], "electron_capture": {"reaction": "Hf_In–v_O(+2) + e⁻ → Hf_In–v_O(+1)", "centre": "attractive", "energy_released_eV": {"HSE06": 0.45, "DD-r²SCAN": 0.86, "HISS": 0.8, "r²SCAN": 0.19}, "barrier_rests_on_an_extended_curve_in": "HSE06", "barrier_on_the_curves_eV": {"HSE06": 0.05, "DD-r²SCAN": 0.0, "HISS": 0.01}, "Marcus's_barrier_eV": {"HSE06": 0.06, "DD-r²SCAN": 0.01, "HISS": 0.02, "r²SCAN": 0.11}, "absorbed_light_that_frees_the_carrier_eV": {"HSE06": 1.54, "DD-r²SCAN": 2.02, "HISS": 2.06, "r²SCAN": 1.13}, "doubts_on_the_cross_section": "A value over 1.7e-13 cm² passes what s-wave scattering allows at 300 K, so it only shows that the capture is very fast.", "direct_multiphonon_cross_section_at_300_K_cm²": {"HSE06": 1.4e-12, "DD-r²SCAN": 1.1e-11, "HISS": 7.1e-12, "r²SCAN": 1.6e-13}, "its_range_among_the_hybrids_in_decades": 0.9, "in_HSE06": {"coupling_eV_per_u½Å": 0.16, "coupling_taken_at": "Hf_In–v_O(+1)", "Sommerfeld_factor_at_300_K": 14.0, "coefficient_at_300_K_cm³_per_s": 3.3e-05, "cross_section_cm²": {"150 K": 1.6e-12, "450 K": 1.2e-12}, "its_activation_energy_near_300_K_eV": -0.01}}, "hole_capture": {"reaction": "Hf_In–v_O(+1) + h⁺ → Hf_In–v_O(+2)", "centre": "repulsive", "energy_released_eV": {"HSE06": 2.57, "DD-r²SCAN": 3.22, "HISS": 3.24, "r²SCAN": 1.6}, "Marcus's_barrier_eV": {"HSE06": 0.69, "DD-r²SCAN": 1.21, "HISS": 1.02, "r²SCAN": 0.2}, "emitted_light_eV": {"HSE06": 1.48, "DD-r²SCAN": 2.07, "HISS": 1.98, "r²SCAN": 0.66}, "its_width_at_0_K_eV": {"HSE06": 0.45, "DD-r²SCAN": 0.46, "HISS": 0.47, "r²SCAN": 0.43}, "doubts_on_the_cross_section": "The coupling along the line is very weak, as it is where symmetry forbids it, so other vibrations, or a band just past the edge, may carry the capture.", "direct_multiphonon_cross_section_at_300_K_cm²": {"HSE06": "under 1e-24", "DD-r²SCAN": "under 1e-24", "HISS": "under 1e-24", "r²SCAN": 8.8e-23}, "in_HSE06": {"coupling_eV_per_u½Å": 0.001, "coupling_taken_at": "Hf_In–v_O(+1)", "Sommerfeld_factor_at_300_K": 0.00055}}, "agreement_between_methods": {"the_level_lies": {"in the gap's upper half": "HSE06, DD-r²SCAN, HISS and r²SCAN"}, "the_lower_barrier_on_the_curves_is": {"the electron's": "HSE06, DD-r²SCAN and HISS", "neither, within 0.05 eV or both too high": "r²SCAN"}, "the_electron's_capture_is": {"not inverted": "HSE06, DD-r²SCAN, HISS and r²SCAN"}, "the_hole's_capture_is": {"inverted": "HSE06, DD-r²SCAN, HISS and r²SCAN"}, "range_of_λ_among_the_hybrids_as_percent_of_its_mean": 16}, "atoms_in_HSE06": {"orbital_that_takes_the_carrier": "By Löwdin's projections at x = 0.5 and one k-point, which can make like atoms differ, it has 19% on In1 (mostly p), 17% on In2 (mostly p), 7% on O10 (mostly p) and 5% on Ga1 (mostly p), and 8% on the half of the atoms that is furthest from the defect.", "bonds_and_near_distances_that_change_most_Å_from_+2_to_+1": ["In1–In2 3.315 → 2.987", "In2–Ga1 3.906 → 3.592", "In1–Ga1 3.864 → 3.558", "In2–O12 2.173 → 2.328", "O11–In1 2.174 → 2.330", "Ga2–O14 2.151 → 2.247", "Ga3–O13 2.136 → 2.221", "In1–O10 2.215 → 2.298", "O10–In2 2.200 → 2.277"], "shortest_distances_between_a_vacancy's_neighbours_Å": ["In–In 3.32 → 2.99 (3.30 in the perfect crystal)", "In–Hf 3.59 → 3.44 (3.32 in the perfect crystal)", "In–Hf 3.61 → 3.45 (3.32 in the perfect crystal)", "In–Ga 3.86 → 3.56 (3.61 in the perfect crystal)", "In–Ga 3.91 → 3.59 (3.61 in the perfect crystal)", "Ga–Hf 4.45 → 4.37 (3.63 in the perfect crystal)"], "columns": "atom | place at x = 0, in Å from the defect's middle | move to x = 1, in Å | moments at x = 0 and 1, in μB | Bader charges likewise", "nearest_atoms": ["Hf1 | -0.93 -0.54 -0.83 | 0.04 0.03 -0.01 | 0.07 0.00 | 2.71 2.70", "O1 | -2.60 -1.50 -1.46 | 0.02 0.02 0.00 | 0.00 0.00 | -1.34 -1.35", "O2 | 0.94 -1.30 -1.26 | -0.01 -0.05 -0.05 | 0.04 0.00 | -1.34 -1.35", "O3 | -0.65 1.47 -1.26 | -0.06 0.02 -0.05 | 0.04 0.00 | -1.34 -1.35", "O4 | -2.30 0.40 0.53 | 0.00 0.00 0.01 | 0.00 0.00 | -1.34 -1.35", "O5 | -0.80 -2.19 0.54 | 0.01 0.01 0.00 | 0.00 0.00 | -1.34 -1.35", "O6 | -0.88 -0.50 -3.05 | 0.01 0.01 -0.03 | 0.00 0.00 | -1.36 -1.36", "Ga1 | 0.94 0.54 3.06 | 0.01 0.01 -0.08 | 0.07 0.00 | 1.90 1.86", "In1 | 2.62 -0.39 -0.30 | -0.15 0.10 0.16 | 0.19 0.00 | 1.70 1.43", "In2 | 0.98 2.49 -0.32 | 0.01 -0.18 0.17 | 0.18 0.00 | 1.74 1.48", "O7 | 0.90 2.36 2.84 | 0.00 0.04 0.06 | 0.03 0.00 | -1.34 -1.35", "O8 | 2.50 -0.42 2.84 | 0.03 -0.01 0.06 | 0.03 0.00 | -1.34 -1.35", "O9 | -0.64 -0.37 2.97 | 0.00 0.00 0.03 | 0.01 0.00 | -1.33 -1.33", "O10 | 2.61 1.52 -1.43 | 0.07 0.04 -0.06 | 0.06 0.00 | -1.32 -1.33", "O11 | 4.21 -1.36 -1.41 | -0.06 0.04 0.04 | 0.00 0.00 | -1.33 -1.33", "O12 | 0.94 4.37 -1.42 | 0.00 -0.08 0.04 | 0.00 0.00 | -1.33 -1.33", "Ga2 | 4.23 -1.36 -3.35 | -0.02 0.02 0.06 | 0.00 0.00 | 1.99 1.98", "Ga3 | 0.94 4.36 -3.37 | 0.01 -0.03 0.06 | 0.00 0.00 | 2.00 1.99", "O13 | 0.95 4.36 -5.50 | 0.00 0.01 -0.03 | 0.00 0.00 | -1.33 -1.33", "O14 | 4.25 -1.34 -5.50 | 0.01 0.00 -0.04 | 0.00 0.00 | -1.34 -1.34"]}, "curves_in_HSE06": {"columns": "x | Q in u½Å | the cell's energy in eV above its own minimum, of Hf_In–v_O(+2) | of Hf_In–v_O(+1). Brackets mark a point that the curve leaves out, as one charge's electrons are changing their state there or before it, and a dash one that wasn't obtained.", "points": ["-2.00 | -8.75 | 2.096 | –", "-1.07 | -4.68 | 0.465 | (1.184)", "-0.43 | -1.88 | 0.107 | (0.771)", "0.00 | 0.00 | 0.000 | (0.503)", "0.25 | 1.09 | 0.046 | 0.330", "0.50 | 2.19 | 0.194 | 0.167", "0.75 | 3.28 | 0.452 | 0.047", "1.00 | 4.37 | 0.826 | 0.000", "1.45 | 6.31 | 1.783 | 0.180", "1.80 | 7.86 | 2.811 | 0.623", "2.17 | 9.48 | 4.118 | 1.419", "2.54 | 11.12 | (5.427) | 2.622"]}, "host_crystal": {"primitive_cell_Å": ["6.6346 0.0248 0.0275", "-1.6479 2.8543 0.0000", "1.6985 0.9806 8.6074"], "supercell_matrix": [[-2, -3, 1], [0, 3, -1], [-1, -3, -1]], "nearest_image_Å": 13.2, "means_over_directions_in_r²SCAN": {"optical_permittivity": 4.05, "static_permittivity": 11.9, "mean_longitudinal_optical_phonon_meV": 70}, "masses_of_one_band_and_valley_in_HSE06": {"electron": {"density_of_states": 0.25, "harmonic_mean": 0.25}, "hole": {"density_of_states": 2.1, "harmonic_mean": 1.7}}}, "notes_on_the_results": {"notes_with_values_in_HSE06_unless_they_name_another_method": ["Hf_In–v_O(+2) is never the lowest charge (a negative U), by at least 0.22 eV: +3 and +1 are equal at 2.50 eV from the valence band's edge, though their lowest states and its own aren't all on one kind of site.", "This Hf_In–v_O(+1) lies 0.28 eV above the lowest that was found at that charge, which lies on site 1 of In's 2 kinds (6 O at a mean 2.19 Å in the crystal) and site 4 of O's 4 kinds (3 In and 1 Zn at a mean 2.12 Å in the crystal). The level between the two charges' lowest states, which needs a change of site, is at 2.28 eV from the valence band's edge.", "In the search for starts this pair at +2 and +1 lay above its separated parts at every Fermi level, so there it isn't bound, and would last only while they can't move."]}, "run_times": ["HSE06 relaxation and search for lower electronic states in our DFT code, 4 runs (167 atoms): 22 to 26 s each on one H200.", "HSE06 in our DFT code: both charges' relaxations, the points of both curves, and the searches for lower electronic states (167 atoms): 175 s on one H200.", "HSE06 relaxation of the perfect supercell, and band edges in the primitive cell, in our DFT code (168 atoms): 20 s on one H200.", "HSE06 electron–phonon couplings with the band edges in our DFT code (167 atoms): 127 s on one H200.", "DD-r²SCAN in our DFT code: both charges' relaxations, the points of both curves, and the searches for lower electronic states (167 atoms): 238 s on one H200.", "DD-r²SCAN relaxation of the perfect supercell, and band edges in the primitive cell, in our DFT code (168 atoms): 27 s on one H200.", "HISS in our DFT code: both charges' relaxations, the points of both curves, and the searches for lower electronic states (167 atoms): 261 s on one H200.", "HISS relaxation of the perfect supercell, and band edges in the primitive cell, in our DFT code (168 atoms): 41 s on one H200.", "r²SCAN in our DFT code: both charges' relaxations, the points of both curves, and the searches for lower electronic states (167 atoms): 670 s on 32 vCPUs (AMD EPYC).", "r²SCAN relaxation of the perfect supercell, and band edges in the primitive cell, in our DFT code (168 atoms): 18 s on 32 vCPUs (AMD EPYC)."]}